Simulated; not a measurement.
{"formula": "PaPuS3", "space_group": "Pnma", "property": "magnetic ground state among collinear orders", "method": {"name": "r²SCAN", "program": "dft", "known_error": "On compounds of Ce, Yb and the actinides in our tests, it told rightly whether a magnet has a net moment or is an antiferromagnet in 29 of 41, and gave moments to 30 of 43 that have no magnetic order."}, "notes": ["The moments are spins alone, and a site's is that within a sphere whose radius is about 0.4 of its atom's shortest bond.", "A label such as S1 counts that element's sites, in the structure's order.", "The values with spin–orbit coupling rest on a further run, with no atom moved and the spins started along c. All the others leave it out. A small change in an actinide's spin doesn't show that the coupling matters little.", "The polarisation is averaged over about 0.1 eV.", "Few compounds of Pa have been made, so a missing competing phase is likelier than usual.", "A partly filled 5f shell has several states in r²SCAN, and a calculation can end in one that is up to 0.1 eV per atom above the lowest, with another gap and another ranking of the magnetic orders.", "The moments on protactinium and plutonium are the spins alone, without the orbital moment, which opposes the spin and is usually as large or larger. The real moments on protactinium and plutonium, and their order, may be quite different, or they may vanish. With five 5f electrons plutonium's real moment is about 1 μB at most, and with six it is zero, so a larger spin here doesn't mean a larger real moment.", "r²SCAN can give a metal moments that are too large, or that the real one lacks, and can choose the wrong order."], "caution": "Some of these results are doubtful; see the notes after them.", "structure": {"cell": {"a": 7.467, "b": 3.95, "c": 15.247}, "sites": [["Pa", "4c", 0.243, 0.25, 0.0426], ["Pu", "4c", 0.3942, 0.25, 0.7915], ["S", "4c", 0.1228, 0.25, 0.4325], ["S", "4c", 0.3278, 0.25, 0.219], ["S", "4c", 0.4931, 0.25, 0.6004]], "relaxed_in": "r²SCAN", "starting_structure": "a calculated one from the Alexandria database"}, "values": {"magnetic_order": "ferromagnetic", "kind_of_order_is_decided_in_this_method": false, "net_moment_μB_per_formula_unit": 6.92, "magnetisation_T": 0.72, "site_moments_μB": {"Pa": 1.01, "Pu": 4.98, "S1": -0.03, "S2": -0.05, "S3": -0.04}, "spin_polarisation_at_fermi_level_percent": 81, "with_spin_orbit": {"sizes_of_spin_moments_μB": {"Pa": 0.91, "Pu": 4.76}, "net_spin_moment_μB_per_formula_unit": 6.59}, "without_it_on_the_same_k_points": {"sizes_of_spin_moments_μB": {"Pa": 1.0, "Pu": 4.98}, "net_spin_moment_μB_per_formula_unit": 6.9}, "list_of_orders": [{"order": "parallel spins", "energy_meV_per_magnetic_atom": 0}, {"order": "spins opposed in half of the Pu–Pu pairs at 3.95 Å, none of the Pa–Pu pairs at 3.99 Å, none at 4.20 Å, all of the Pu–Pu pairs at 5.58 Å, none of the Pa–Pu pairs at 5.62 Å and all at 5.72 Å", "energy_meV_per_magnetic_atom": 7.6}, {"order": "spins opposed in 1/4 of the Pu–Pu pairs at 3.95 Å, none of the Pa–Pu pairs at 3.99 Å, none at 4.20 Å, half of the Pu–Pu pairs at 5.58 Å, none of the Pa–Pu pairs at 5.62 Å and half at 5.72 Å", "energy_meV_per_magnetic_atom": 17.5}]}, "ground_state": {"method": "r²SCAN", "program": "dft", "energy_above_hull_meV_per_atom": 0}, "notes_on_the_results": {"notes": ["By their coarse meshes of k-points, the list's energies can be several meV off.", "The magnetic order is undecided, since the lowest states are too close to rank with confidence. One of them has opposed spins and no net moment, and the values are for another. The pairs that S bridges at over 140° are Pu–S–Pu at 5.58 Å (159°); and Pa–S–Pu at 5.62 Å (160°) and 5.72 Å (154°).", "This is the lowest state found from 21 collinear starts. The list's distances and energies, per Pa or Pu atom, are from rougher runs with fewer k-points, on the structure relaxed from parallel spins. With the two compared states relaxed and with the full k-points, the best other state lies 1.3 meV per Pa or Pu atom higher. The list leaves out further states, from +17.9 up.", "The best other state, which lay at +7.6 meV per Pa or Pu atom in the rougher runs, has relaxed into a structure that differs from the ground state's by a strain of up to 0.7% and shifts of up to 0.12 Å. A start with parallel spins that is relaxed from there reaches no clearly lower form.", "r²SCAN puts the filled 5f levels of protactinium and plutonium too high and the empty ones too low, which can close a gap, and then makes its magnetic order and spin polarisation unreliable.", "Spin–orbit coupling takes the ground state's density of states at the Fermi level from 0.43 to 0.74 per eV per atom. So large a change may come from a sharp peak, and is then unreliable."]}}